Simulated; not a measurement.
{"material": "amorphous SiO₂/largely crystalline HfO₂ with an oxide layer of 75% Ta and 25% Lu", "family": "dipole layers between amorphous silica and largely crystalline hafnia", "design": {"dopant": "Lu", "codopant": "Ta", "share": 75}, "added_cations_1e14_per_cm2": {"Lu": 1.81, "Ta": 5.44}, "method": "Learned potentials made this structure. NEP89 quenched the two films, and PET-MAD relaxed them, and then, with every mass set to 25 u, melted the middle of the stack at 5000 K, held it at 3200 K for 4.5 ps, cooled it to 1400 K in 9 ps and then to 100 K, and relaxed it. r²SCAN at 500 eV (PAW, Γ point, dipole correction) then relaxed it for up to 12 steps, towards 0.12 eV/Å. Atoms tagged 0 stayed where the potentials put them, and those tagged 2 moved as one body. The undoped stacks' and crystalline oxides' values were calculated beforehand in the DFT code, with the same PAW files. A threshold shift is the vacuum step of a blank, which is the same stack with a layer of HfO₂, less this stack's.", "check_against_measurements": "This method missed its check: for six elements, differences between mean shifts were 0.32 V off, where 0.25 was allowed and predicting no change gives 0.44. That supports a large change's direction, and not its size. The other quantities are unchecked. No measured shift was compared for Lu.", "limits": "There is no silicon channel, gate metal or fixed charge, and the layer was put at the interface by hand. The potentials have no explicit long-range electrostatics. PET-MAD's energies favour large dipoles more than r²SCAN's do, so it probably exaggerates differences between layers. The slab's free faces can set its gap. The melt's height is fixed by an assumed volume for each oxide, which the added thickness mostly repeats.", "note": "This is one small glass. Its step scatters from glass to glass by 0.6 to 1.2 V, depending on the layer, so only the mean of many is a prediction. A state's shares are as the DFT code divides it among the atoms, and another division would give other shares.", "zero_of_the_shifts": "The blank only adds HfO₂ to HfO₂, which should shift nothing, yet its vacuum step lies 0.26 ± 0.05 V from that of the stack with no layer, for an unknown cause. So the zero of these shifts is unsure by about that much, and those from the blank were mostly more negative than the measured ones.", "threshold_shift_of_all_cells_V": {"mean": 0.035, "standard_error": 0.078, "cells": 127, "mean_from_the_stack_with_no_layer": 0.296}, "r2SCAN": {"vacuum_step_hafnia_less_silica_eV": -1.744, "slab_gap_eV": 3.952, "highest_filled_state_shares": {"Si": 0.03, "O": 0.91, "Hf": 0.0, "Lu": 0.04, "Ta": 0.01}, "lowest_empty_state_shares": {"Si": 0.0, "O": 0.41, "Hf": 0.34, "Lu": 0.0, "Ta": 0.24}, "threshold_shift_V": 0.372, "largest_force_left_eV_per_angstrom": 0.082, "dopants": {"Lu": {"effective_coordination_number": 5.01, "oxygen_bond_angstrom": 2.2, "share_of_its_oxygens_on_Si": 0.36, "share_of_its_oxygens_on_Hf": 0.36}, "Ta": {"effective_coordination_number": 4.67, "oxygen_bond_angstrom": 1.907, "share_of_its_oxygens_on_Si": 0.35, "share_of_its_oxygens_on_Hf": 0.46}}, "Si_O_Si_bridges": 42, "oxygens_on_one_Si": 12, "O_O_bonds": 0}, "structure_from_the_learned_potentials": {"cell_angstrom": [10.5, 10.5, 29.0], "elements": "Si Si Si O Si O Si O O O O Si Si Si Si O O Si O Si Si O O Si O Si O O Si O O Si O Si O Si Si O Si Si Si O O O O O O O O Si O O O O Si O O O O O O O O O O O O O O O O O O Hf Hf O O O O O O O O O Hf O O O O O O O O Hf O O O Hf O Hf O O Hf O Hf Hf Hf O O O Hf O O Hf Hf O O Hf O O Hf Hf O O O Hf Hf O O Hf Hf O Hf O O O O Hf Hf O O Hf O O Lu Ta O O Ta O Lu O O Ta O Ta O O O O O O O O O Ta O Ta O O", "tags": "10111100011101110101110110100110100001000111000001010100100100000101011121111211211122212221211122121122112222222211222211212111121121211212122111111111111111111111111111", "positions_angstrom": [[3.334, 7.431, 10.974], [4.583, 10.281, 5.966], [5.713, 5.971, 10.85], [5.233, 2.488, 11.395], [8.974, 8.017, 11.191], [8.335, 4.02, 9.931], [7.96, 3.932, 8.352], [3.571, 0.845, 5.209], [2.392, 4.998, 7.471], [1.636, 4.279, 12.647], [5.967, 6.908, 9.534], [9.737, 6.203, 13.334], [2.43, 1.911, 5.725], [4.342, 10.355, 10.748], [4.493, 3.241, 10.17], [3.29, 0.71, 9.819], [4.439, 0.126, 7.569], [1.656, 3.239, 11.441], [9.932, 1.533, 7.225], [9.449, 4.089, 11.096], [7.38, 0.101, 10.725], [4.504, 6.623, 11.739], [4.771, 2.489, 8.747], [1.134, 1.011, 13.368], [5.154, 4.668, 10.096], [3.667, 1.329, 8.371], [2.965, 6.578, 9.657], [2.744, 3.464, 5.297], [8.448, 7.494, 6.523], [0.706, 6.596, 14.036], [1.643, 9.978, 13.53], [3.612, 7.319, 6.254], [2.904, 3.389, 10.43], [7.721, 10.218, 5.785], [0.664, 5.128, 5.605], [2.115, 6.365, 8.302], [6.062, 6.389, 7.992], [5.864, 0.06, 10.174], [2.249, 4.91, 5.846], [8.604, 1.15, 8.078], [9.87, 1.815, 5.621], [1.61, 1.692, 12.002], [10.326, 8.468, 10.316], [8.691, 6.785, 10.116], [9.361, 3.34, 5.284], [0.924, 1.578, 5.156], [7.606, 2.42, 7.894], [9.434, 7.773, 7.801], [8.337, 8.736, 5.483], [9.958, 7.291, 9.209], [4.711, 6.505, 7.132], [4.29, 0.238, 12.331], [7.852, 10.403, 7.398], [7.812, 9.093, 11.066], [9.651, 4.77, 6.027], [9.295, 4.494, 7.6], [0.619, 6.25, 8.894], [6.132, 10.405, 5.44], [3.072, 6.178, 5.197], [9.87, 5.404, 11.924], [4.128, 8.732, 5.667], [7.008, 7.414, 7.217], [8.808, 6.131, 5.693], [6.715, 4.896, 7.982], [2.352, 7.602, 7.263], [9.214, 7.669, 12.752], [8.712, 0.802, 5.042], [3.884, 8.849, 10.499], [2.51, 1.845, 7.353], [8.487, 0.788, 9.699], [6.831, 5.647, 11.939], [0.298, 3.411, 10.541], [8.622, 1.65, 23.885], [1.544, 7.242, 20.06], [0.162, 1.057, 18.608], [2.728, 6.107, 16.382], [5.162, 5.972, 17.671], [8.591, 3.401, 21.931], [0.342, 6.788, 18.144], [6.659, 10.49, 18.262], [0.937, 8.636, 23.958], [5.036, 9.02, 20.126], [1.278, 0.976, 16.933], [2.519, 8.734, 19.417], [4.746, 5.138, 22.415], [8.625, 8.642, 23.894], [8.589, 10.389, 21.939], [8.819, 3.168, 12.313], [5.866, 3.392, 22.118], [3.376, 1.643, 23.897], [8.594, 6.9, 21.929], [2.397, 5.608, 19.412], [0.621, 6.894, 22.129], [1.719, 4.878, 17.711], [1.849, 1.097, 19.643], [7.813, 7.704, 17.808], [3.377, 8.633, 23.885], [7.335, 6.891, 23.511], [5.038, 1.2, 20.289], [10.001, 5.146, 22.416], [6.107, 2.937, 16.939], [6.798, 6.05, 19.631], [7.33, 3.396, 23.511], [3.342, 6.872, 21.937], [5.903, 1.005, 16.707], [3.462, 0.062, 19.636], [10.002, 8.641, 22.428], [3.336, 10.395, 21.94], [3.337, 3.382, 21.931], [3.375, 5.129, 23.891], [10.002, 1.644, 22.423], [0.935, 1.644, 23.953], [0.932, 5.144, 23.949], [7.333, 10.393, 23.519], [5.955, 7.702, 18.788], [7.448, 8.576, 20.13], [0.614, 3.394, 22.132], [2.086, 10.39, 23.528], [6.186, 8.639, 23.943], [0.615, 10.391, 22.145], [8.998, 3.404, 19.724], [6.765, 10.444, 20.189], [6.18, 5.142, 23.94], [4.449, 1.117, 15.142], [8.622, 5.15, 23.882], [9.507, 3.549, 16.624], [6.46, 4.403, 18.226], [3.786, 3.131, 13.552], [8.994, 2.064, 17.918], [2.085, 6.886, 23.522], [8.708, 6.99, 19.701], [8.367, 4.735, 17.781], [4.745, 1.643, 22.421], [10.209, 8.222, 20.316], [6.183, 1.649, 23.944], [9.705, 1.635, 20.345], [6.349, 7.048, 14.976], [4.753, 8.637, 22.418], [7.231, 8.514, 15.965], [5.861, 10.393, 22.134], [10.08, 9.714, 17.991], [2.086, 3.39, 23.52], [5.867, 6.888, 22.12], [7.049, 3.219, 19.648], [2.383, 4.493, 14.529], [2.841, 1.623, 16.233], [2.932, 3.395, 16.758], [0.622, 4.47, 15.951], [8.368, 1.846, 13.464], [7.013, 10.416, 15.428], [6.679, 5.115, 13.892], [2.185, 7.668, 12.097], [3.573, 7.839, 14.539], [10.463, 8.275, 16.925], [9.187, 8.187, 15.603], [4.966, 1.874, 13.183], [3.957, 0.716, 17.627], [10.011, 0.885, 13.4], [9.714, 5.269, 20.297], [8.741, 5.452, 14.344], [5.322, 8.375, 16.926], [6.56, 2.752, 13.859], [7.326, 0.769, 12.234], [1.395, 8.621, 15.863], [8.754, 2.471, 15.188], [4.492, 6.712, 15.918], [4.642, 5.198, 14.847], [1.883, 8.158, 13.905], [0.366, 3.502, 18.4], [1.762, 1.905, 14.597]]}, "structure_after_r2SCAN": {"cell_angstrom": [10.5, 10.5, 29.0], "elements": "Si Si Si O Si O Si O O O O Si Si Si Si O O Si O Si Si O O Si O Si O O Si O O Si O Si O Si Si O Si Si Si O O O O O O O O Si O O O O Si O O O O O O O O O O O O O O O O O O Hf Hf O O O O O O O O O Hf O O O O O O O O Hf O O O Hf O Hf O O Hf O Hf Hf Hf O O O Hf O O Hf Hf O O Hf O O Hf Hf O O O Hf Hf O O Hf Hf O Hf O O O O Hf Hf O O Hf O O Lu Ta O O Ta O Lu O O Ta O Ta O O O O O O O O O Ta O Ta O O", "tags": "10111100011101110101110110100110100001000111000001010100100100000101011121111211211122212221211122121122112222222211222211212111121121211212122111111111111111111111111111", "positions_angstrom": [[3.364, 7.367, 10.923], [4.583, 10.281, 5.966], [5.761, 5.954, 10.857], [5.263, 2.388, 11.349], [8.965, 7.958, 11.197], [8.334, 3.989, 9.931], [7.96, 3.932, 8.352], [3.571, 0.845, 5.209], [2.392, 4.998, 7.471], [1.629, 4.156, 12.611], [5.99, 6.889, 9.54], [9.764, 6.112, 13.315], [2.43, 1.911, 5.725], [4.352, 10.271, 10.667], [4.521, 3.213, 10.177], [3.296, 0.681, 9.805], [4.439, 0.126, 7.569], [1.657, 3.149, 11.378], [9.932, 1.533, 7.225], [9.481, 4.019, 11.058], [7.37, 0.031, 10.678], [4.557, 6.632, 11.72], [4.771, 2.489, 8.747], [1.149, 0.882, 13.258], [5.204, 4.63, 10.153], [3.667, 1.329, 8.371], [3.012, 6.48, 9.631], [2.744, 3.464, 5.297], [8.448, 7.494, 6.523], [0.724, 6.531, 14.0], [1.706, 9.868, 13.405], [3.612, 7.319, 6.254], [2.933, 3.355, 10.424], [7.721, 10.218, 5.785], [0.664, 5.128, 5.605], [2.115, 6.365, 8.302], [6.062, 6.389, 7.992], [5.873, -0.038, 10.089], [2.249, 4.91, 5.846], [8.604, 1.15, 8.078], [9.87, 1.815, 5.621], [1.579, 1.591, 11.891], [10.306, 8.452, 10.338], [8.699, 6.743, 10.104], [9.361, 3.34, 5.284], [0.924, 1.578, 5.156], [7.606, 2.42, 7.894], [9.434, 7.773, 7.801], [8.337, 8.736, 5.483], [9.957, 7.29, 9.209], [4.711, 6.505, 7.132], [4.333, 0.095, 12.261], [7.852, 10.403, 7.398], [7.806, 9.038, 11.085], [9.651, 4.77, 6.027], [9.295, 4.494, 7.6], [0.63, 6.265, 8.91], [6.132, 10.405, 5.44], [3.072, 6.178, 5.197], [9.887, 5.327, 11.9], [4.128, 8.732, 5.667], [7.008, 7.414, 7.217], [8.808, 6.131, 5.693], [6.715, 4.896, 7.982], [2.352, 7.602, 7.263], [9.202, 7.574, 12.754], [8.712, 0.802, 5.042], [3.838, 8.789, 10.389], [2.51, 1.845, 7.353], [8.486, 0.753, 9.695], [6.884, 5.627, 11.942], [0.323, 3.369, 10.454], [8.53, 1.437, 23.76], [1.474, 7.009, 19.936], [0.14, 0.88, 18.467], [2.753, 5.955, 16.257], [5.128, 5.774, 17.536], [8.5, 3.188, 21.805], [0.44, 6.584, 18.012], [6.674, 10.281, 18.158], [0.846, 8.423, 23.833], [4.936, 8.813, 20.002], [1.286, 0.804, 16.817], [2.405, 8.533, 19.295], [4.654, 4.925, 22.289], [8.534, 8.429, 23.769], [8.497, 10.176, 21.813], [8.895, 3.044, 12.253], [5.774, 3.179, 21.993], [3.284, 1.43, 23.771], [8.503, 6.687, 21.804], [2.435, 5.41, 19.32], [0.53, 6.682, 22.004], [1.782, 4.688, 17.61], [1.814, 0.93, 19.525], [7.726, 7.482, 17.777], [3.286, 8.42, 23.76], [7.244, 6.678, 23.386], [4.968, 0.984, 20.169], [9.91, 4.933, 22.291], [6.109, 2.734, 16.803], [6.685, 5.809, 19.553], [7.239, 3.183, 23.386], [3.251, 6.659, 21.811], [5.912, 0.799, 16.601], [3.392, -0.144, 19.493], [9.91, 8.428, 22.302], [3.245, 10.182, 21.815], [3.246, 3.17, 21.806], [3.284, 4.916, 23.766], [9.911, 1.431, 22.298], [0.843, 1.431, 23.828], [0.841, 4.931, 23.823], [7.242, 10.18, 23.394], [5.859, 7.471, 18.699], [7.328, 8.346, 20.063], [0.522, 3.181, 22.007], [1.995, 10.177, 23.403], [6.095, 8.426, 23.817], [0.524, 10.178, 22.02], [8.958, 3.201, 19.577], [6.698, 10.218, 20.087], [6.089, 4.93, 23.815], [4.479, 0.902, 15.043], [8.531, 4.937, 23.756], [9.534, 3.498, 16.505], [6.413, 4.202, 18.098], [3.823, 2.932, 13.494], [9.028, 1.939, 17.762], [1.994, 6.673, 23.396], [8.589, 6.763, 19.622], [8.309, 4.6, 17.675], [4.654, 1.43, 22.295], [10.112, 7.979, 20.189], [6.092, 1.436, 23.818], [9.653, 1.427, 20.206], [6.418, 6.862, 14.948], [4.662, 8.424, 22.293], [7.268, 8.328, 15.95], [5.769, 10.18, 22.009], [10.107, 9.518, 17.923], [1.994, 3.177, 23.394], [5.776, 6.675, 21.995], [7.014, 2.998, 19.493], [2.451, 4.305, 14.461], [2.857, 1.429, 16.121], [2.978, 3.192, 16.683], [0.689, 4.332, 15.846], [8.415, 1.718, 13.393], [7.06, 10.226, 15.357], [6.737, 4.958, 13.855], [2.182, 7.537, 12.017], [3.641, 7.741, 14.426], [10.591, 8.111, 16.853], [9.232, 7.965, 15.634], [5.04, 1.707, 13.115], [3.953, 0.499, 17.513], [10.027, 0.712, 13.306], [9.652, 5.065, 20.18], [8.811, 5.31, 14.339], [5.302, 8.202, 16.831], [6.61, 2.629, 13.819], [7.263, 0.713, 12.184], [1.484, 8.552, 15.77], [8.837, 2.363, 15.087], [4.505, 6.576, 15.786], [4.667, 5.066, 14.698], [1.93, 8.055, 13.822], [0.34, 3.409, 18.276], [1.77, 1.761, 14.496]]}, "run_times": ["melt and quench of 2 cells with the learned potential PET-MAD, 64 runs (170 atoms): 3,289 to 6,056 s each on 4 vCPUs (AMD EPYC, Intel Xeon).", "r²SCAN relaxation, 127 runs (170 atoms): 133 to 1,243 s each on 16 vCPUs (AMD EPYC, Intel Xeon).", "HSE06 single point, 4 runs (170 atoms): 658 to 1,104 s each on 16 vCPUs (AMD EPYC, Intel Xeon)."]}